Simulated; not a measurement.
{"formula": "Li5GeP3", "space_group": "P2_1/c", "property": "refractive index and optical absorption", "method": {"name": "r²SCAN by independent particles, moved to HSE06's gap, without excitons, local fields, phonons or spin–orbit coupling", "program": "dft", "known_error": "In our tests on 54 crystals with direct gaps over 1.2 eV, it missed the refractive index measured below the gap by 3% on average, while Abbe numbers were about a quarter too high, and absorption near the edge was often only half the measured."}, "notes": ["The onsets share the error of HSE06's gap. In our tests on 150 semiconductors to which it gave 1 to 4 eV, HSE06 missed the measured gap by 0.3 eV on average, and was up to about 1 eV too narrow in ionic ones.", "Coordinates of k are in the reciprocal axes of the conventional cell.", "The remaining notes are on the crystal's structure and ground state.", "The gap in r²SCAN is typically 20 to 30% too narrow, by our tests."], "caution": "Some of these results are doubtful; see the notes after them.", "values": {"refractive_index_at_long_wavelengths": 2.86, "electronic_permittivity": 8.2, "refractive_index_at_589_nm": 3.39, "refractive_index_at_589_nm_by_polarisation": {"at 4° from a": 3.34, "along b": 3.36, "nearly perpendicular to the ab plane": 3.47}, "birefringence_at_long_wavelengths": 0.043, "birefringence_at_589_nm": 0.13, "abbe_number": null, "onset_of_direct_absorption_at_1_per_μm_eV": 2.03, "onset_above_band_gap_eV": 0.51, "onset_of_direct_absorption_at_10_per_μm_eV": 2.4, "direct_absorption_at_589_nm_per_μm": 2.8, "efficiency_of_an_ideal_solar_cell_0.5_μm_thick_by_direct_absorption_percent": 15.9}, "structure": {"cell": {"a": 7.312, "b": 6.67, "c": 13.767, "beta": 121.37}, "sites": [["Li", "4e", 0.0072, 0.1618, 0.0817], ["Li", "4e", 0.1109, 0.5157, 0.2654], ["Li", "4e", 0.244, 0.5453, 0.0924], ["Li", "4e", 0.3102, 0.6147, 0.7447], ["Li", "4e", 0.4125, 0.0758, 0.1034], ["Ge", "4e", 0.3372, 0.1561, 0.4083], ["P", "4e", 0.0493, 0.2176, 0.9137], ["P", "4e", 0.3246, 0.7005, 0.9253], ["P", "4e", 0.3631, 0.2326, 0.7572]], "relaxed_in": "r²SCAN", "starting_structure": "a guess, made by putting other elements into another crystal's structure, and relaxing or resizing it with learned potentials"}, "ground_state": {"method": "r²SCAN", "program": "dft", "energy_above_hull_meV_per_atom": 19, "magnetic_order": "none"}, "notes_on_the_results": {"notes": ["Every transition is moved up by 0.40 eV, which makes the least direct gap 1.94 eV, as in HSE06. The band gap in HSE06 is 1.52 eV, and without phonons nothing is absorbed between the two.", "The transition across r²SCAN's least direct gap, at a point near k = (0.35, 0.36, −0.34), is weak: its Kane energy 2|p|²/m is 0.09 eV, as a mean over polarisations. The first transition at that point whose mean Kane energy is 1 eV or more lies 1.30 eV higher.", "The polarisations' onsets lie close together: their spread, from where one reaches 1 per μm to where all do, is 0.05 eV.", "Up to 9 eV, the mean ε₂, smoothed by 0.1 eV, has a peak of 13 at 5.1 eV.", "Light of 589 nm lies above the direct gap, so the index there is the real part of a complex one, which we haven't tested and which can change fast with the wavelength. The mean index rises by 0.2413 from 656 to 486 nm, for an Abbe number of 9.9, which doesn't count, since the crystal absorbs at or near those wavelengths.", "Sunlight (AM1.5G) offers 28.3 mA/cm² above the band gap of 1.52 eV, of which a film 500 nm thick on a mirror, with no reflection at its front, absorbs 14.3 by direct transitions. With only the radiative loss of a perfect absorber with that gap, a film's efficiency would be 15.9%. With so indirect a gap a real film also absorbs with a phonon's help, as silicon does, and could be far more efficient.", "The remaining notes are on the crystal's structure and ground state.", "The crystal lies 19 meV per atom above another structure of this formula, one from our own calculations in space group C2/m."]}, "run_times": {"this_property": ["HSE06 single point with band energies (36 atoms, 32 k-points, bands at 7 k-points): 53 s on 32 vCPUs (Intel Xeon).", "r²SCAN single point with independent-particle optics (36 atoms, 36 k-points, 18-point k-mesh for the optics, 206 bands, k·p interpolation between the k-points): 19 s on 16 vCPUs (Intel Xeon).", "r²SCAN single point with independent-particle optics (36 atoms, 36 k-points, 1 k-point for the optics, 53 empty bands): 13 s on 16 vCPUs (Intel Xeon).", "Together these used 37 vCPU-minutes."]}}